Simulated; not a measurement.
{"series": "Loss of NMe2 from Zr(NMe2)Z3 as a radical, in the gas", "what_changes": "the ligand Z, which stays", "about": "These values are gathered from the members' own records, and the series may have further members that aren't given here. A pair of members is compared in the methods that have both. The methods disagree on it if two put it in opposite orders, each by more than any stated margin, and it's otherwise too close to tell if one is within that margin. Signs are counted likewise. A percentage is null where the mean size is within the margin. Agreement between methods doesn't show that they're right.", "quantities": [{"quantity": "the reaction's enthalpy at 298 K, in kJ/mol", "methods_and_checks": ["Single points, in Gaussian bases, on PBE0-D3(BJ) structures, with shared vibrational and spin–orbit terms. CCSD(T) is in a triple-zeta basis, with MP2's correction to quadruple zeta. A member may never have been made. The check that follows covers only the members that are marked as within it. On 30 measured transition metals' bond enthalpies (nearly all to F, Cl or methyl, and none of them to Zr or Hf), ωB97M-V is off by a mean of 18 kJ/mol (4.8%), and passes the marks that were set beforehand."], "members": [{"member": "ZrCl3(NMe2) (Z = Cl)", "ωB97M-V": 372.1, "PBE0-D3(BJ)": 366.2, "r²SCAN-D4": 359.5, "ωB97M(2)": 382.0, "CCSD(T)": 383.4}, {"member": "Zr(NH2)3(NMe2) (Z = NH2, amido)", "ωB97M-V": 361.7, "PBE0-D3(BJ)": 346.1, "r²SCAN-D4": 336.6, "ωB97M(2)": 366.6, "CCSD(T)": 368.1}, {"member": "Zr(NMe2)4 (Z = NMe2, dimethylamido)", "ωB97M-V": 367.7, "PBE0-D3(BJ)": 350.6, "r²SCAN-D4": 339.1, "ωB97M(2)": 370.3, "CCSD(T)": 369.7}, {"member": "Zr(NMe2)(OH)3 (Z = OH, hydroxo)", "ωB97M-V": 352.6, "PBE0-D3(BJ)": 342.7, "r²SCAN-D4": 334.4, "ωB97M(2)": 356.7, "CCSD(T)": 359.0}, {"member": "Zr(NMe2)(OMe)3 (Z = OMe, methoxo)", "ωB97M-V": 351.2, "PBE0-D3(BJ)": 338.9, "r²SCAN-D4": 328.5, "ωB97M(2)": 354.2, "CCSD(T)": 356.7}, {"member": "Zr(NMe2)(OiPr)3 (Z = OiPr, isopropoxo)", "ωB97M-V": 357.1, "PBE0-D3(BJ)": 345.5, "r²SCAN-D4": 333.7, "ωB97M(2)": 358.5}], "agreement": {"margin": 4.0, "all methods": {"on_each_member's_sign": {"agree": 6, "disagree": 0}, "on_each_pair's_order": {"agree": 10, "disagree": 0, "too_close_to_tell": 5}}, "PBE0-D3(BJ) against ωB97M-V": {"on_each_member's_sign": {"agree": 6, "disagree": 0}, "on_each_pair's_order": {"agree": 11, "disagree": 0, "too_close_to_tell": 4}, "mean_difference": -12.1, "mean_absolute_difference_as_percent_of_the_mean_size": 3.3, "mean_absolute_difference_in_changes_between_members_as_percent_of_their_mean_size": 47.8}, "r²SCAN-D4 against ωB97M-V": {"on_each_member's_sign": {"agree": 6, "disagree": 0}, "on_each_pair's_order": {"agree": 10, "disagree": 0, "too_close_to_tell": 5}, "mean_difference": -21.8, "mean_absolute_difference_as_percent_of_the_mean_size": 6.0, "mean_absolute_difference_in_changes_between_members_as_percent_of_their_mean_size": 65.7}, "ωB97M(2) against ωB97M-V": {"on_each_member's_sign": {"agree": 6, "disagree": 0}, "on_each_pair's_order": {"agree": 12, "disagree": 0, "too_close_to_tell": 3}, "mean_difference": 4.32, "mean_absolute_difference_as_percent_of_the_mean_size": 1.2, "mean_absolute_difference_in_changes_between_members_as_percent_of_their_mean_size": 32.7}, "CCSD(T) against ωB97M-V": {"on_each_member's_sign": {"agree": 5, "disagree": 0}, "on_each_pair's_order": {"agree": 8, "disagree": 0, "too_close_to_tell": 2}, "mean_difference": 6.32, "mean_absolute_difference_as_percent_of_the_mean_size": 1.8, "mean_absolute_difference_in_changes_between_members_as_percent_of_their_mean_size": 34.3}}}, {"quantity": "the length of the bond that breaks, in Å", "methods_and_checks": ["Relaxed in PBE0-D3(BJ), in the DFT code. On 33 measured gas-phase bond lengths, PBE0-D3(BJ) is off by a mean of 0.009 Å (0.5%), and passes the marks that were set beforehand."], "members": [{"member": "ZrCl3(NMe2) (Z = Cl)", "PBE0-D3(BJ)": 1.973}, {"member": "Zr(NH2)3(NMe2) (Z = NH2, amido)", "PBE0-D3(BJ)": 2.029}, {"member": "Zr(NMe2)4 (Z = NMe2, dimethylamido)", "PBE0-D3(BJ)": 2.056}, {"member": "Zr(NMe2)(OH)3 (Z = OH, hydroxo)", "PBE0-D3(BJ)": 2.031}, {"member": "Zr(NMe2)(OMe)3 (Z = OMe, methoxo)", "PBE0-D3(BJ)": 2.045}, {"member": "Zr(NMe2)(OiPr)3 (Z = OiPr, isopropoxo)", "PBE0-D3(BJ)": 2.043}]}]}